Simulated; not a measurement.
{"formula": "Ag3BiO3", "space_group": "I4_1", "property": "point defect", "of": {"defect": "F on O's site", "site": ["O", "8b", 0.0443, 0.2822, 0.6525]}, "method": {"name": "HSE06 supercell at one k-point, with the atoms held where r²SCAN left them after a search in PBEsol, and corrected for its size", "program": "VASP 6.6.1, with our DFT code for the band gap and the permittivities, and pydefect 0.10.1 for the correction"}, "notes": ["Only the nearest neighbours are listed, so longer bonds may be left out.", "In such a compound of Bi, HSE06's gap may be too wide as well as too narrow, and the levels' depths err with it.", "The remaining notes are on the crystal's structure and ground state.", "r²SCAN puts Cu's and Ag's filled d levels too high, so such a compound's gap is typically 0.8 to 1.5 eV too narrow, and can close."], "caution": "Some of these results are doubtful; see the notes after them.", "values": {"host_band_gap_eV": 2.62, "stable_charges": null, "transition_levels": [{"charges": "+1/-1", "above_valence_band_eV": null, "below_conduction_band_eV": null}]}, "structure": {"cell": {"a": 14.276, "c": 8.783}, "sites": [["Ag", "8b", 0.0001, 0.2295, 0], ["Ag", "8b", 0.0263, 0.5886, 0.1168], ["Ag", "8b", 0.054, 0.4095, 0.7849], ["Ag", "8b", 0.0595, 0.9169, 0.2253], ["Ag", "8b", 0.1449, 0.1965, 0.7666], ["Ag", "8b", 0.1492, 0.7158, 0.2464], ["Bi", "8b", 0.0986, 0.7783, 0.6299], ["Bi", "8b", 0.0994, 0.2716, 0.3777], ["O", "8b", 0.0376, 0.9075, 0.6637], ["O", "8b", 0.0354, 0.3994, 0.3377], ["O", "8b", 0.0443, 0.2822, 0.6525], ["O", "8b", 0.0429, 0.7945, 0.3617], ["O", "8b", 0.1254, 0.245, 0.1317], ["O", "8b", 0.1277, 0.7558, 0.8762]], "relaxed_in": "r²SCAN", "starting_structure": "a measured one from the Crystallography Open Database"}, "ground_state": {"method": "r²SCAN", "program": "our DFT code", "energy_above_hull_meV_per_atom": 3, "magnetic_order": "none"}, "notes_on_the_results": {"notes": ["Charges from +1 to −3 were calculated, in a supercell of 112 atoms whose images lie 11.0 Å apart. There, at one mean-value k-point, away from Γ, VASP relaxed 22 defect structures with PBEsol, and then, with r²SCAN, the best at each charge that the defect held. A relaxation stops, often at its first step in the second functional, once it is predicted to gain under 4 meV more in the first or 8 meV in the second, and that gain is counted. One that runs out of steps may have up to 50 meV left. The size correction (after Kumagai and Oba) uses a static permittivity of 15.0 to 17.0 by axis. Of three sites it is on the one that is lowest at a charge of +1, by 0.00 and 0.05 eV in PBEsol. Its other charges were started only there, and on another site its levels may differ. Of the six sites that O has, only three were calculated.", "VASP then ran HSE06 on four of the defect's structures and on the perfect cell, with the atoms held. Those are the states that were stable in r²SCAN or might become so, and the hybrid hasn't tested any other charge. The valence-band top is the perfect cell's highest level, moved by r²SCAN's step from its k-point to the true top, and the gap of 2.6 eV is HSE06's by our DFT code. These values leave out spin–orbit coupling, which narrows the ground state's gap by 0.08 eV.", "A charge of −3 isn't counted, since its last carriers may belong to the host, and stay near the defect only in so small a cell. But it may be a real state of the defect.", "As the Fermi level rises through the gap, the defect's charge seems to go from +1 to −1, then −3. (+1/−1) isn't settled: at a charge of 0, the search for a trapped electron found only one that has at most a quarter of its orbital on any one atom, and whose depth this method can't give. Such a carrier can still be a small polaron that one atom shares with its neighbours. By r²SCAN or r²SCAN+rVV10, with the self-interaction taken out, most that we examined had over two thirds of their orbital on seven atoms. Whatever that state's energy, the charges +1 and −1 cross 1.89 eV above the valence-band top and 0.72 eV below the conduction-band bottom, so the donor level is at least that deep. The charge of −1 may not be stable at all, since the state at a charge of 0 may lie lower. (−1/−3) isn't settled, and came out 2.47 eV above the valence-band top and 0.15 eV below the conduction-band bottom. It takes more than one electron at once, but there the charge −2 lies 0.04 eV higher, so near that a negative U isn't shown.", "Counting from the valence-band top, the study from r²SCAN's energies, in the same gap, has (+1/−1) unsettled at 1.91 eV.", "At a charge of +1, it has 2 Ag at 2.21 to 2.63 Å and 2 Bi at 2.47 to 2.58 Å, where O had 2 Ag at 2.14 to 2.16 Å and 2 Bi at 2.22 to 2.54 Å, and one Ag atom has moved 0.8 Å off its site. At a charge of −1, it has 3 Ag at 2.27 to 2.75 Å, 2 Bi at 2.47 to 2.57 Å and 2 O at 2.61 to 2.76 Å, where O had 2 Ag at 2.14 to 2.16 Å and 2 Bi at 2.22 to 2.54 Å (of which 1 Ag is now 3.51 Å away and 1 Bi is now 3.96 Å away), and lies 1.9 Å off the site, and one Ag atom has moved 1.1 Å off its site. At a charge of −3, it has 3 Ag at 2.26 to 2.75 Å, 2 Bi at 2.45 to 2.65 Å and 1 O at 2.63 Å, where O had 2 Ag at 2.14 to 2.16 Å and 2 Bi at 2.22 to 2.54 Å (of which 1 Ag is now 3.27 Å away and 1 Bi is now 3.86 Å away), and lies 1.7 Å off the site, and one Ag atom has moved 1.1 Å off its site.", "That near the conduction-band bottom, and at so high a charge, (−1/−3) may not lie in the gap at all, given the error of the correction for the cell's size."], "on_the_method": {"known_error": "Twenty donors' levels were 0.13 eV from measured ones on average, but the eight deeper than 0.1 eV were 0.3 off and the worst 1.2."}}, "run_times": {"this_property": ["Our DFT code, HSE06 single point with band energies (56 atoms, 2×2×2 k-mesh, bands at 2 k-points): 8.8 min on 32 vCPUs (Intel Xeon).", "Our DFT code, r²SCAN single point with band energies (56 atoms, 24 k-points, bands at 4 k-points): 39 s on 16 vCPUs (Intel Xeon).", "Our DFT code, r²SCAN DFPT Γ-point phonons, permittivity and Born charges with their ground state (56 atoms, 3×3×3 k-mesh, further k-points of its own for the field's response): 21 min on 16 vCPUs (Intel Xeon).", "pydefect, finite-size charge corrections, 34 runs: 2 to 5 s each on 4 vCPUs (AMD EPYC), summing to 79 s.", "Its runs, timed or not, include those on the perfect crystal, and the semilocal search for the defect's structures."]}}